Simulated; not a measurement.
{"formula": "Cs2Rb3Br5", "space_group": "C2/m", "property": "point defect", "of": {"defect": "interstitial Cs"}, "method": {"name": "HSE06 supercell at one k-point, with the atoms held where r²SCAN+rVV10 left them after a search in PBEsol, and corrected for its size", "program": "VASP 6.6.1, with our DFT code for the band gap and the permittivities, and pydefect 0.10.1 for the correction"}, "notes": ["Charges from +1 to −1 were calculated, in a supercell of 50 atoms whose images lie 12.7 Å apart. There, at one mean-value k-point, away from Γ, VASP relaxed seven defect structures with PBEsol, and then, with r²SCAN+rVV10, the best at each charge that the defect held. A relaxation stops, often at its first step in the second functional, once it is predicted to gain under 4 meV more in the first or 8 meV in the second, and that gain is counted. One that runs out of steps may have up to 50 meV left. The size correction (after Kumagai and Oba) uses a static permittivity of 4.7 to 5.9 by axis.", "Only its likeliest places were calculated, so a lower one may have been missed. Only the nearest neighbours are listed, so longer bonds may be left out.", "The remaining notes are on the crystal's structure and ground state.", "The gap of a halide in r²SCAN+rVV10 is typically 25 to 35% too narrow, by our tests."], "caution": "Some of these results are doubtful; see the notes after them.", "structure": {"cell": {"a": 17.857, "b": 4.737, "c": 12.73, "beta": 126.7}, "sites": [["Cs", "4i", 0.17, 0, 0.7689], ["Rb", "2a", 0, 0, 0], ["Rb", "4i", 0.3864, 0, 0.6265], ["Br", "2d", 0, 0.5, 0.5], ["Br", "4i", 0.2076, 0, 0.3034], ["Br", "4i", 0.4027, 0, 0.0834]], "relaxed_in": "r²SCAN+rVV10", "starting_structure": "a calculated one from the Alexandria database"}, "values": {"host_band_gap_eV": 5.2, "stable_charges": [1, 0], "transition_levels": [{"charges": "+1/0", "above_valence_band_eV": 4.99, "below_conduction_band_eV": 0.21, "kind": "shallow donor"}]}, "ground_state": {"method": "r²SCAN+rVV10", "program": "our DFT code", "energy_above_hull_meV_per_atom": 54, "magnetic_order": "none"}, "notes_on_the_results": {"notes": ["VASP then ran HSE06 on two of the defect's structures and on the perfect cell, with the atoms held. Those are the states that were stable in r²SCAN or might become so, and the hybrid hasn't tested any other charge. The valence-band top is the perfect cell's highest level, moved by r²SCAN's step from its k-point to the true top, and the gap of 5.2 eV is HSE06's by our DFT code.", "As the Fermi level rises through the gap, the defect's charge goes from +1 to 0. (+1/0) is shallow: no deeper state of its electron was found, and a hydrogen-like model with a calculated band mass of 0.41 free-electron masses binds it by roughly 0.21 eV. No negative state was found to be stable in the gap.", "Counting from the valence-band top, the study from r²SCAN+rVV10's energies, in the same gap, has (+1/0) shallow, about 0.21 eV from the conduction-band bottom by a hydrogen-like model.", "At a charge of +1, it has 5 Br at 3.30 to 3.91 Å, 3 Cs at 3.54 to 3.85 Å and 1 Rb at 4.03 Å, and 2 Cs atoms have moved 0.7 Å away from it.", "In HSE06 some of the charge is in a band at a charge of 0, so that state is left out.", "These further numbers aren't settled. A state at a charge of 0 isn't counted, since some of the charge is in a band. If it is counted, then by HSE06's own states, at +1 and 0, (+1/0) lies 0.06 eV below the conduction-band bottom. The energy of so spread an electron depends on the cell. At its one k-point, the perfect crystal's lowest empty level lies 0.32 eV above the conduction-band bottom, and the electron gains up to 0.06 eV by exchange with itself.", "A shallow level's depth isn't the hybrid's own, since the model takes its mass and permittivity from the study in r²SCAN. HSE06 often makes so wide a gap too narrow, by a few tenths of an eV or, in the widest, by over 2 eV, so levels may lie further from one edge or both than is given, and one just inside the true gap may be missed."], "on_the_method": {"known_error": "This sort of defect wasn't checked systematically, but donors' levels deeper than 0.1 eV were 0.3 eV from measured ones on average, and anion vacancies' 0.5 eV."}}, "run_times": {"this_property": ["Our DFT code, r²SCAN single point, 2 runs (10 atoms): 9 s (24 k-points) and 19 s (108 k-points) on 4 vCPUs (Intel Xeon).", "Our DFT code, r²SCAN single point with band energies (10 atoms, 24 k-points, bands at 74 k-points): 11 s on 16 vCPUs (Intel Xeon).", "Our DFT code, r²SCAN single point with band energies, 2 runs (10 atoms): 12 s (24 k-points, bands at 5 k-points) and 12 s (54 k-points, bands at 4 k-points) on 4 vCPUs (Intel Xeon).", "Our DFT code, HSE06 single point (10 atoms, 24 k-points): 62 s on 16 vCPUs (Intel Xeon).", "Our DFT code, r²SCAN DFPT Γ-point phonons, permittivity and Born charges with their ground state (10 atoms, 24 k-points, further k-points of its own for the field's response): 27 s on 16 vCPUs (Intel Xeon).", "pydefect, finite-size charge corrections, 7 runs: 2 to 3 s each on 4 vCPUs (AMD EPYC), summing to 15 s.", "Its runs, timed or not, include those on the perfect crystal, and the semilocal search for the defect's structures."]}}